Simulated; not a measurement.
{"material": "amorphous Si₈₉P₁₁ oxide", "family": "silicate glasses and oxynitrides", "design": {"base": "Si", "second": "P", "second_percent": 11, "third": null, "third_percent": 0, "fourth": null, "fourth_percent": 0, "nitrogen": 0}, "nominal_atomic_percent": {"O": 67.27, "P": 3.6, "Si": 29.13}, "method": "One cell of this glass, which learned potentials quenched from the melt and DFT then relaxed. One cell's values scatter about the glass's. Springs kept the hot anions from pairing. So fast a quench leaves more disorder than a real glass has, and the composition may really crystallise or unmix. VASP then calculated the cells in r²SCAN+rVV10 at one k-point, without spin. A cell counts as relaxed if no force is over 0.15 eV/Å. A learned potential proposes how the ions follow a strain or a field, and directions in which it slides are pinned. That can leave one cell's modulus a fifth too high. The moduli are Voigt's averages, an upper bound. Neighbours are counted within 1.32 times the cation's usual distance to its three nearest anions, and their means are over the cations. The mean bond length averages each kind of bond's median. The formation energy is from the elements' crystals and molecules, whose runs had their own cutoff and k-meshes, with no correction. The electrons' responses are plain r²SCAN's. The spectrum is of independent electrons on a finer mesh, with the empty bands raised by HSE06's shift. Tauc's line is fitted where α is 30,000 to 200,000 per cm, and no gap is given where it ends well below the cells' lowest transitions. The index is at 633 nm, from ε∞ in a finite field, with that spectrum's dispersion.", "check_against_measurements": {"summary": "Against measurements on dense films and bulk glasses of oxides and oxynitrides, this method's mean error, and its root-mean-square error in a change, were: density 1% low and 5% (45 cases); Young's modulus 18% low and 21% (29 cases); index 1% high and 3% (34 cases); dielectric constant κ 3% low and 37% (76 cases); Tauc gap 13% low and 23% (31 cases, and 1 with no value). Over amorphous materials of all sorts, they were 1% high and 2% for 50 bond lengths, and 1% high and 13% for 53 coordination numbers. No formation energy or thermal conductivity was compared.", "properties": {"density": {"bar": "met", "least_change_taken_as_resolved": "12%"}, "Young's modulus": {"bar": "missed, with an error in a change of 21% (23% among films), against a bar of 11% and 64% for predicting no change", "least_change_taken_as_resolved": "26%"}, "refractive index": {"bar": "missed, with an error in a change of 4.1% among films, against a bar of 3.5% and 19% for predicting no change", "least_change_taken_as_resolved": "7%"}, "dielectric constant κ": {"bar": "missed, with an error in a change of 37% (45% among films), against a bar of 15% and 90% for predicting no change", "least_change_taken_as_resolved": "57%"}, "Tauc gap": {"bar": "missed, with an error in a change of 23%, against a bar of 9% and 39% for predicting no change", "least_change_taken_as_resolved": "26%"}, "mean bond length": {"bar": "missed, with an error in a change of 2.7% among films, against a bar of 2% and 22% for predicting no change", "least_change_taken_as_resolved": "4%"}, "mean coordination number": {"bar": "missed, with an error in a change of 13% (15% among films), against a bar of 10% and 69% for predicting no change", "least_change_taken_as_resolved": "17%"}}}, "atoms_in_the_cell": {"O": 68, "P": 4, "Si": 29}, "density_g_per_cm3": 2.392, "youngs_modulus_gpa": 73.471, "mean_coordination": 4.0, "mean_bond_length_angstrom": 1.611, "formation_energy_ev_per_atom": -2.891, "static_dielectric_constant": 4.122, "refractive_index": 1.497, "tauc_gap_ev": 8.053, "bulk_modulus_gpa": 41.95, "shear_modulus_gpa": 30.408, "electronic_dielectric_constant": 2.217, "hse06_gap_between_levels_at_gamma_ev": 6.815, "failures": [], "structure_from_the_learned_potential": {"cubic_cell_side_angstrom": 11.217, "positions_angstrom": {"O": [[0.712, 7.76, 11.025], [9.311, 4.717, 6.07], [8.069, 5.656, 10.901], [6.522, 9.778, 5.497], [8.289, 10.052, 1.405], [1.912, 0.141, 8.312], [7.368, 7.469, 1.509], [0.588, 4.103, 5.697], [5.592, 2.778, 3.2], [9.936, 8.039, 1.69], [5.253, 4.72, 8.064], [2.648, 9.541, 10.696], [11.174, 1.725, 9.593], [10.764, 1.976, 4.587], [1.202, 7.463, 2.304], [3.938, 2.66, 8.345], [2.37, 10.724, 5.846], [9.238, 3.335, 10.746], [8.839, 4.471, 1.919], [5.615, 6.401, 10.96], [2.956, 9.317, 2.817], [6.8, 3.595, 0.788], [3.844, 4.528, 0.654], [3.154, 6.964, 3.977], [4.018, 0.383, 9.99], [11.024, 3.143, 2.223], [6.16, 1.508, 8.875], [7.031, 6.916, 8.436], [3.68, 0.584, 3.252], [0.255, 8.896, 7.021], [4.715, 2.197, 0.863], [6.837, 5.665, 6.312], [7.64, 8.248, 10.405], [3.175, 7.081, 0.458], [9.33, 8.454, 8.465], [4.951, 6.309, 2.2], [7.39, 0.709, 6.738], [7.971, 8.743, 3.583], [2.226, 7.255, 6.602], [1.092, 0.974, 2.725], [9.592, 0.857, 2.562], [5.54, 9.869, 3.114], [3.011, 4.497, 6.873], [7.245, 3.677, 4.8], [1.122, 8.516, 4.596], [9.235, 0.787, 0.012], [10.554, 10.894, 8.238], [5.007, 3.089, 6.055], [5.117, 9.299, 10.22], [4.262, 10.66, 0.991], [2.161, 2.213, 4.788], [8.742, 1.602, 8.826], [4.877, 5.024, 4.415], [4.698, 7.166, 7.35], [7.538, 3.309, 7.38], [0.517, 1.828, 6.993], [5.704, 7.554, 4.368], [10.505, 5.285, 3.738], [2.418, 2.585, 11.075], [9.044, 9.91, 6.339], [2.647, 7.311, 9.182], [7.064, 9.597, 8.047], [4.225, 0.311, 7.394], [11.026, 5.64, 1.172], [2.879, 2.946, 2.358], [10.999, 6.625, 5.893], [3.292, 9.351, 7.798], [7.105, 1.164, 1.666]], "P": [[4.214, 3.793, 7.282], [2.875, 10.73, 7.212], [3.373, 3.038, 0.854], [4.092, 10.205, 10.73]], "Si": [[3.235, 7.719, 7.738], [4.112, 10.394, 2.593], [0.847, 7.812, 6.008], [10.399, 4.631, 2.278], [7.776, 4.348, 6.168], [7.129, 6.944, 11.213], [4.669, 6.475, 3.766], [8.439, 8.572, 2.029], [0.748, 2.511, 5.558], [2.129, 8.087, 3.429], [4.385, 6.064, 0.731], [2.282, 7.921, 10.628], [7.45, 1.801, 7.928], [10.668, 5.168, 5.339], [5.927, 6.151, 7.556], [6.111, 2.436, 1.688], [7.498, 10.316, 6.643], [8.538, 0.414, 1.412], [2.464, 1.64, 3.3], [10.879, 1.714, 2.991], [4.6, 1.206, 8.708], [7.744, 8.332, 8.809], [9.638, 1.887, 10.124], [0.058, 7.246, 1.221], [0.424, 0.871, 8.283], [8.245, 4.245, 0.437], [10.098, 9.529, 7.517], [5.642, 3.626, 4.583], [6.448, 8.964, 4.115]]}}, "structure_relaxed_by_dft": {"cubic_cell_side_angstrom": 11.205, "positions_angstrom": {"O": [[0.705, 7.762, 11.01], [9.307, 4.715, 6.046], [8.055, 5.657, 10.888], [6.517, 9.759, 5.499], [8.276, 10.032, 1.412], [1.924, 0.143, 8.311], [7.33, 7.459, 1.513], [0.598, 4.107, 5.695], [5.576, 2.768, 3.198], [9.905, 7.999, 1.676], [5.249, 4.717, 8.057], [2.646, 9.543, 10.694], [11.174, 1.731, 9.597], [10.761, 1.971, 4.59], [1.182, 7.462, 2.306], [3.928, 2.667, 8.34], [2.358, 10.752, 5.837], [9.22, 3.328, 10.743], [8.829, 4.473, 1.919], [5.592, 6.389, 10.936], [2.97, 9.294, 2.801], [6.78, 3.602, 0.793], [3.817, 4.512, 0.642], [3.139, 6.939, 3.96], [4.02, 0.378, 9.981], [11.009, 3.126, 2.218], [6.154, 1.518, 8.866], [7.026, 6.92, 8.428], [3.689, 0.578, 3.243], [0.257, 8.894, 7.015], [4.707, 2.193, 0.854], [6.833, 5.664, 6.303], [7.619, 8.249, 10.404], [3.162, 7.073, 0.464], [9.322, 8.456, 8.468], [4.943, 6.271, 2.196], [7.375, 0.723, 6.724], [7.968, 8.713, 3.591], [2.223, 7.25, 6.59], [1.095, 0.957, 2.72], [9.577, 0.848, 2.568], [5.552, 9.853, 3.103], [3.011, 4.502, 6.864], [7.233, 3.663, 4.799], [1.135, 8.532, 4.593], [9.231, 0.777, 0.013], [10.554, 10.888, 8.243], [5.001, 3.076, 6.065], [5.102, 9.278, 10.198], [4.279, 10.643, 0.983], [2.169, 2.216, 4.778], [8.738, 1.596, 8.819], [4.87, 5.01, 4.429], [4.696, 7.165, 7.339], [7.536, 3.319, 7.379], [0.536, 1.832, 6.996], [5.687, 7.539, 4.365], [10.513, 5.277, 3.725], [2.412, 2.556, 11.062], [9.037, 9.912, 6.338], [2.649, 7.321, 9.171], [7.058, 9.609, 8.05], [4.226, 0.321, 7.383], [11.03, 5.619, 1.158], [2.877, 2.934, 2.348], [10.986, 6.633, 5.869], [3.286, 9.354, 7.762], [7.096, 1.161, 1.659]], "P": [[4.207, 3.795, 7.279], [2.875, 10.736, 7.197], [3.364, 3.023, 0.846], [4.092, 10.194, 10.718]], "Si": [[3.233, 7.721, 7.722], [4.123, 10.376, 2.584], [0.848, 7.814, 5.997], [10.394, 4.619, 2.268], [7.775, 4.346, 6.158], [7.103, 6.939, 11.202], [4.659, 6.452, 3.762], [8.419, 8.549, 2.03], [0.759, 2.514, 5.557], [2.126, 8.077, 3.42], [4.368, 6.045, 0.727], [2.277, 7.92, 10.619], [7.448, 1.808, 7.921], [10.668, 5.169, 5.326], [5.924, 6.149, 7.548], [6.099, 2.433, 1.686], [7.489, 10.316, 6.639], [8.527, 0.405, 1.413], [2.467, 1.629, 3.295], [10.87, 1.699, 2.994], [4.592, 1.214, 8.702], [7.734, 8.338, 8.81], [9.634, 1.884, 10.12], [0.053, 7.229, 1.211], [0.437, 0.877, 8.287], [8.229, 4.246, 0.438], [10.092, 9.528, 7.518], [5.629, 3.607, 4.587], [6.443, 8.945, 4.118]]}}, "run_times": ["melt and quench on the learned potential PET-MAD-S 1.6 (with VASP's single points, to correct its pressure), 6 runs (97 to 101 atoms): 4,545 to 5,515 s each on 4 vCPUs (AMD EPYC).", "r²SCAN+rVV10 relaxation in VASP, 6 runs (97 to 101 atoms): 216 to 509 s each on 16 vCPUs (AMD EPYC, Intel Xeon).", "r²SCAN response to a field in VASP, 4 runs (97 to 101 atoms): 629 to 1,829 s each on 16 vCPUs (AMD EPYC, Intel Xeon).", "r²SCAN response to a field in VASP (again, by damped steps, as the Born charges had missed their sum rule), 3 runs (97 to 101 atoms): 1,361 to 2,145 s each on 16 vCPUs (AMD EPYC).", "r²SCAN+rVV10 force constants in VASP, 4 runs (97 to 101 atoms): 433 to 682 s each on 16 vCPUs (AMD EPYC).", "r²SCAN+rVV10 elastic constants in VASP, 6 runs (97 to 101 atoms): 547 to 1,135 s each on 16 vCPUs (AMD EPYC, Intel Xeon).", "HSE06 levels in VASP, 4 runs (97 to 101 atoms): 145 to 204 s each on 16 vCPUs (AMD EPYC).", "r²SCAN optical spectrum in VASP, 4 runs (97 to 101 atoms): 343 to 738 s each on 16 vCPUs (AMD EPYC, Intel Xeon)."]}